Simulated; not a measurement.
{"formula": "NiSeO3", "space_group": "C2/m", "property": "altermagnetism and spin splitting", "method": {"name": "r²SCAN+U+rVV10 (U = 2.4 eV on Ni)", "program": "dft", "known_error": "Its classing of a given order agreed with a second analysis for all 137 antiferromagnets in our tests, so it is as sure as the calculated order and structure."}, "notes": ["The remaining notes are on the crystal's structure and ground state.", "In our tests on oxides of divalent Mn or Ni, the gap in r²SCAN with a U was mostly too narrow, by up to 1.8 eV.", "r²SCAN+U+rVV10 can choose the wrong magnetic order, or give one to a crystal that really has none."], "caution": "The crystal's structure or ground state is in some doubt; see the notes after the results.", "structure": {"cell": {"a": 6.069, "b": 7.515, "c": 5.9, "beta": 106.21}, "sites": [["Ni", "4e", 0.25, 0.25, 0], ["Se", "4i", 0.2106, 0, 0.3448], ["O", "4i", 0.3392, 0, 0.1171], ["O", "8j", 0.0517, 0.1876, 0.2489]], "relaxed_in": "r²SCAN+U+rVV10 (U = 2.4 eV on Ni)", "starting_structure": "a calculated one from the Alexandria database"}, "values": {"is_altermagnet": false, "largest_spin_moment_within_a_sphere_μB": 1.69, "best_other_order_less_best_altermagnet_meV_per_magnetic_atom": -1.2}, "measured": ["Measured on SeNiO3 (perovskite, Pnma): ordered moment 2.11 μB (for Ni, 2.3 K, neutron powder diffraction)."], "ground_state": {"method": "r²SCAN+U+rVV10", "program": "dft", "energy_above_hull_meV_per_atom": 90, "magnetic_order": "antiferromagnetic"}, "notes_on_the_results": {"notes": ["In the calculated order, spins are parallel out to 3.03 Å, and opposed in all of the Ni–Ni pairs at 3.76 Å and in all at 4.83 Å. The real crystal's pattern can be another.", "It isn't an altermagnet, since a translation takes one spin's atoms to the other's, which makes the two spins' bands the same at every k-point. Of the orders that were searched, the best altermagnet lies 1.2 meV per Ni higher. That compares the best order of each sort on the structure and k-points of the search's rougher runs, and so leaves out what each gains by relaxing.", "The remaining notes are on the crystal's structure and ground state.", "The crystal lies 90 meV per atom above another structure of this formula, one from the Materials Project in space group Pnma."]}}